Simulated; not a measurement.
{"property": "XPS core-level shifts at a defect", "host": "β-Ga₂O₃", "formula": "Ga2O3", "space_group": "C2/m", "defect": "Be on a site of Ga next to Sn on a site of Ga", "symbol": "Be_Ga–Sn_Ga(0)", "charge": 0, "series": ["Core-level shifts of Be in β-Ga₂O₃", "Core-level shifts of Sn in β-Ga₂O₃", "Core-level shifts of the host's atoms around a guest on a site of Ga next to Sn on a site of Ga in β-Ga₂O₃"], "method": "Every value is calculated by DFT, and not measured, in the plane-wave PAW program VASP 6.6.1. The cell has 170 sites, on a lattice from r²SCAN in our DFT code, with one mean-value k-point, a cutoff of 410 eV, a finer grid for the density than usual and the PAW files Be_GW, Ga_d_GW, O and Sn_d. The start is the lowest state of this charge in an earlier search of many sites, shapes and spins, in r²SCAN and HSE06. Its relaxation is in the meta-GGA r²SCAN, as a closed shell. That state's bonds, charges and core levels are used to choose at most three atoms, within 5.5 Å of the defect. On that structure, r²SCAN, the screened hybrid HSE06 and the GGA PBEsol give each one's binding energy as the difference of two total energies (ΔSCF), without and with a whole core hole. Its electron leaves the cell, the valence electrons relax, and the atoms and the other core electrons are held. The hole has no spin, and there is no spin–orbit coupling. Such an energy holds a constant of the PAW file, so only its shift is given, from a reference in the same supercell. Our own code aligns each cell with the perfect one by its far atoms' core levels, and takes out the potential of a charged defect's images, as Kumagai and Oba's point charges (Phys. Rev. B 89, 195205) in the crystal's calculated static permittivity. Bader charges are from critic2, with the smooth valence density summed in the whole density's basins, so they can differ from all-electron ones. The warm-ups start from neutral atoms' density, which in a charged cell draws a harmless warning from VASP's mixer (BRMIX).", "definitions": "A positive shift is to a higher binding energy. It's that between two peaks of one sample, with one Fermi level, in the limit of few defects. A defect that moves the Fermi level also moves all the peaks together, which isn't counted. A charged defect's own potential is counted, with no screening by free carriers or by a nearby defect of the other sign. The initial-state part is from the Kohn–Sham core level in the ground state, and the screening part is the rest, which is negative where the electrons screen the hole better than at the reference. The final state is the one that an SCF with a closed shell reached, and there are no satellites, widths or intensities. Few atoms lie beside a dilute defect, so a shift doesn't show that its peak could be seen. A small v is a vacancy.", "lab_check": "This method missed its lab check, whose mark was a mean miss of 25%. On 36 shifts of a host's atom with one or two known bonds changed, r²SCAN's mean miss was 0.63 eV, or 56% of the measured shifts' mean size (59% in HSE06 and 52% in PBEsol). Of the 34 that were measured at 0.3 eV or more, it gave 33 the right sign and 1 almost no shift, but it gave the smaller shift of Si–H in silicon the wrong sign. All are lines of O, C, Si, Ge or As, so no metal's line was checked, and none was measured at a lone defect in a bulk crystal. They are of the same bond at a surface, at an interface or in a film, where its strain, screening and charge differ. Our shift was too large in 13 of the 14 where our defect was charged (mostly O–H), and too small in 15 of the 22 where it was neutral. On 6 shifts between two forms of a guest, mostly in heavily doped or implanted samples, r²SCAN's mean miss was 2.55 eV (89%), with every sign right. Most of that miss is from two shifts in SiO₂ between forms of opposite charge, which it made about 2.5 times too large.", "known_error": "In our tests in r²SCAN, a cell about twice as large moved 35 shifts at 16 charged defects by a mean 0.02 eV (1.5% of their mean size) and at most 0.08, and 12 shifts at 6 neutral ones by a mean 0.04 eV (6%) and at most 0.15, at a deep defect in silicon. A cutoff of 600 eV with harder PAW files for the light elements moved 20 shifts by a mean 0.01 eV (0.7%). Like atoms' core levels in the perfect cells differ by up to 0.04 eV, and mostly by under 0.01, so a shift of under 0.1 eV means little. Searching 61 defects again, with three times the random moves, found a lower state at 7 of their 183 stable charges (4%).", "notes": ["For Be 1s, r²SCAN's initial-state shifts are rough, and so are its screening parts. The whole shifts aren't affected."], "lines": [{"line": "Be 1s", "atom": "Be1", "which": "the defect's own Be", "neighbours_in_r²SCAN": "4 O at 1.62 to 1.91 Å", "Bader_charge_in_r²SCAN_e": 1.74, "against": "the line of Be_Ga(-1) in the same crystal", "shift_eV": {"r²SCAN": 0.33, "HSE06": 0.33, "PBEsol": 0.32}, "agreement_between_methods": "The three methods agree on the sign. They span 0.01 eV, or 3% of their mean size.", "parts_in_r²SCAN_eV": {"initial_state": 0.26, "screening": 0.07}, "alignment_and_images_included_in_r²SCAN_eV": 0.39, "reference_sites_in_r²SCAN": [{"neighbours": "4 O at 1.65 to 1.83 Å", "Bader_charge_e": 1.74}]}, {"line": "Sn 3d", "atom": "Sn2", "which": "the defect's own Sn", "neighbours_in_r²SCAN": "6 O at 2.02 to 2.12 Å", "Bader_charge_in_r²SCAN_e": 2.55, "against": "the line of Sn_Ga(+1) in the same crystal", "shift_eV": {"r²SCAN": -0.43, "HSE06": -0.43, "PBEsol": -0.41}, "agreement_between_methods": "The three methods agree on the sign. They span 0.02 eV, or 5% of their mean size.", "parts_in_r²SCAN_eV": {"initial_state": -0.42, "screening": -0.01}, "alignment_and_images_included_in_r²SCAN_eV": -0.35, "reference_sites_in_r²SCAN": [{"neighbours": "6 O at 2.02 to 2.10 Å", "Bader_charge_e": 2.56}]}, {"line": "O 1s", "atom": "O6", "which": "the O whose bonds the defect changes most, or one of several such, which is on or near a site of its own, 1.9 Å from the nearest part of the defect", "neighbours_in_r²SCAN": "1 Be at 1.91 Å, 1 Sn at 2.04 Å and 2 Ga at 2.09 to 2.10 Å", "Bader_charge_in_r²SCAN_e": -1.36, "against": "the line of O on the same kind of site in the perfect crystal", "shift_eV": {"r²SCAN": -0.39, "HSE06": -0.4, "PBEsol": -0.38}, "shift_from_the_mean_line_of_all_its_sites_eV": {"r²SCAN": -0.29, "HSE06": -0.3, "PBEsol": -0.27}, "agreement_between_methods": "The three methods agree on the sign. They span 0.02 eV, or 5% of their mean size.", "parts_in_r²SCAN_eV": {"initial_state": -0.3, "screening": -0.09}, "alignment_and_images_included_in_r²SCAN_eV": 0.03, "reference_sites_in_r²SCAN": [{"is_this_atom's": true, "share": 0.33, "neighbours": "4 Ga at 1.87 to 2.08 Å", "Bader_charge_e": -1.31, "shift_from_the_mean_eV": 0.1}, {"share": 0.33, "neighbours": "3 Ga at 1.84 to 1.94 Å", "Bader_charge_e": -1.3, "shift_from_the_mean_eV": 0.12}, {"share": 0.33, "neighbours": "3 Ga at 1.84 to 1.94 Å", "Bader_charge_e": -1.3, "shift_from_the_mean_eV": -0.22}]}], "structure_in_r²SCAN": {"shape": "One Be lies on a 4-fold site of Ga, with 4 O at 1.62 to 1.91 Å. One Sn lies on a 6-fold site of Ga, with 6 O at 2.02 to 2.12 Å. Those two atoms are 3.37 Å apart. The site of Ga that holds Be is of kind 1 of 2, which has 4 O at 1.84 to 1.87 Å in the perfect crystal. The site of Ga that holds Sn is of kind 2 of 2, which has 6 O at 1.94 to 2.08 Å in the perfect crystal.", "largest_force_eV_per_Å": 0.03, "triplet_above_the_closed_shell_at_this_structure_and_k_point_eV": 3.54, "nearest_and_most_shifted_atoms": {"columns": "atom, x, y and z (Å from the defect's middle), Bader charge (e), and initial-state shift (eV; Be 1s, Ga 2p, O 1s and Sn 3d) from its own site in the perfect crystal, or for one of the defect's own atoms from its reference", "rows": ["Be1 1.655 0.001 -0.329 +1.74 +0.26", "Sn2 -1.654 -0.001 0.329 +2.55 -0.42", "O3 2.461 -1.370 -0.002 -1.40 -0.67", "O4 2.465 1.371 0.000 -1.40 -0.66", "O5 1.095 0.001 -1.887 -1.42 -0.68", "O6 0.276 0.000 0.997 -1.36 -0.30", "O7 -1.395 -1.610 -0.866 -1.29 +0.43", "O8 -1.391 1.609 -0.866 -1.29 +0.43", "O9 -3.677 0.000 -0.009 -1.30 +0.39", "O10 -1.895 -1.543 1.759 -1.31 +0.35", "O11 -1.894 1.541 1.760 -1.31 +0.35", "Ga12 1.529 2.920 -0.253 +1.91 -0.14", "Ga13 1.524 -2.921 -0.253 +1.91 -0.15", "Ga14 0.061 1.514 2.423 +1.99 +0.06", "Ga15 0.060 -1.525 2.423 +1.99 +0.06", "Ga16 -1.729 3.110 0.352 +2.00 +0.18"]}, "references": {"Be_Ga(-1)": "One Be lies on a 4-fold site of Ga, with 4 O at 1.65 to 1.83 Å. The site of Ga that holds Be is of kind 1 of 2, which has 4 O at 1.84 to 1.87 Å in the perfect crystal.", "Sn_Ga(+1)": "One Sn lies on a 6-fold site of Ga, with 6 O at 2.02 to 2.10 Å. The site of Ga that holds Sn is of kind 2 of 2, which has 6 O at 1.94 to 2.07 Å in the perfect crystal."}, "primitive_cell_Å": ["0.0000 3.0398 0.0000", "-1.3888 0.0000 5.6410", "6.1283 -1.5199 0.0022"], "supercell_matrix": [[-2, -2, -1], [-4, 1, 0], [1, -1, -2]], "nearest_image_Å": 12.6}, "run_times": ["r²SCAN relaxation in VASP, with core levels and a triplet's single point, 3 runs (170 atoms): 1,281 to 2,026 s each on 16 vCPUs (AMD EPYC).", "r²SCAN relaxation of the perfect cell in VASP, with core levels (170 atoms): 1,010 s on 16 vCPUs (AMD EPYC).", "r²SCAN single point in VASP, and its Bader charges in critic2, 4 runs (170 atoms): 614 to 953 s each on 16 vCPUs (AMD EPYC).", "r²SCAN single points without a core hole and with each, in VASP, from a semilocal warm-up, 4 runs (170 atoms): 1,304 to 1,535 s each on 16 vCPUs (AMD EPYC, Intel Xeon).", "HSE06 single point without a core hole, in VASP, from a semilocal warm-up, 4 runs (170 atoms): 2,408 to 3,447 s each on 16 vCPUs (AMD EPYC).", "HSE06 single point with a core hole, in VASP, from a semilocal warm-up, 8 runs (170 atoms): 2,572 to 3,815 s each on 16 vCPUs (AMD EPYC, Intel Xeon).", "PBEsol single points without a core hole and with each, in VASP, from a semilocal warm-up, 4 runs (170 atoms): 457 to 1,095 s each on 16 vCPUs (AMD EPYC).", "PBEsol single point without a core hole, in VASP, from a semilocal warm-up (170 atoms): 371 s on 16 vCPUs (AMD EPYC)."]}